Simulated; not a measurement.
{"material": "amorphous SiO₂/largely crystalline HfO₂ with an oxide layer of 75% Nb and 25% Sr", "family": "dipole layers between amorphous silica and largely crystalline hafnia", "design": {"dopant": "Sr", "codopant": "Nb", "share": 75}, "added_cations_1e14_per_cm2": {"Nb": 5.44, "Sr": 1.81}, "method": "Learned potentials made this structure. NEP89 quenched the two films, and PET-MAD relaxed them, and then, with every mass set to 25 u, melted the middle of the stack at 5000 K, held it at 3200 K for 4.5 ps, cooled it to 1400 K in 9 ps and then to 100 K, and relaxed it. r²SCAN at 500 eV (PAW, Γ point, dipole correction) then relaxed it for up to 12 steps, towards 0.12 eV/Å. Atoms tagged 0 stayed where the potentials put them, and those tagged 2 moved as one body. The undoped stacks' and crystalline oxides' values were calculated beforehand in the DFT code, with the same PAW files. A threshold shift is the vacuum step of a blank, which is the same stack with a layer of HfO₂, less this stack's.", "check_against_measurements": "This method missed its check: for six elements, differences between mean shifts were 0.32 V off, where 0.25 was allowed and predicting no change gives 0.44. That supports a large change's direction, and not its size. The other quantities are unchecked. No measured shift was compared for Nb. Measured with Sr alone, in other stacks: the most negative of five caps of unknown dose (Kirsch et al., Applied Physics Letters, 2008), whose shifts were 0.25 to 0.6 V in size (Sivasubramani et al., VLSI Symposium 2007).", "limits": "There is no silicon channel, gate metal or fixed charge, and the layer was put at the interface by hand. The potentials have no explicit long-range electrostatics. PET-MAD's energies favour large dipoles more than r²SCAN's do, so it probably exaggerates differences between layers. The slab's free faces can set its gap. The melt's height is fixed by an assumed volume for each oxide, which the added thickness mostly repeats.", "note": "This is one small glass. Its step scatters from glass to glass by 0.6 to 1.2 V, depending on the layer, so only the mean of many is a prediction. A state's shares are as the DFT code divides it among the atoms, and another division would give other shares.", "zero_of_the_shifts": "The blank only adds HfO₂ to HfO₂, which should shift nothing, yet its vacuum step lies 0.26 ± 0.05 V from that of the stack with no layer, for an unknown cause. So the zero of these shifts is unsure by about that much, and those from the blank were mostly more negative than the measured ones.", "threshold_shift_of_all_cells_V": {"mean": -0.516, "standard_error": 0.071, "cells": 128, "mean_from_the_stack_with_no_layer": -0.252}, "r2SCAN": {"vacuum_step_hafnia_less_silica_eV": -2.261, "slab_gap_eV": 2.043, "highest_filled_state_shares": {"O": 0.94, "Si": 0.04, "Hf": 0.0, "Sr": 0.01, "Nb": 0.01}, "lowest_empty_state_shares": {"O": 0.31, "Si": 0.0, "Hf": 0.04, "Sr": 0.0, "Nb": 0.64}, "threshold_shift_V": 0.355, "largest_force_left_eV_per_angstrom": 0.09, "dopants": {"Nb": {"effective_coordination_number": 4.21, "oxygen_bond_angstrom": 1.894, "share_of_its_oxygens_on_Si": 0.32, "share_of_its_oxygens_on_Hf": 0.48}, "Sr": {"effective_coordination_number": 5.05, "oxygen_bond_angstrom": 2.488, "share_of_its_oxygens_on_Si": 0.5, "share_of_its_oxygens_on_Hf": 0.25}}, "Si_O_Si_bridges": 43, "oxygens_on_one_Si": 10, "O_O_bonds": 0}, "structure_from_the_learned_potentials": {"cell_angstrom": [10.5, 10.5, 30.0], "elements": "O O O O O Si O Si O O O O Si O Si O Si O Si O O O O Si O Si Si Si O Si O O O Si O Si Si O Si Si O O Si O O Si O Si O O O O O O O Si Si O O O O Si O O O O O O Si O O Si O Hf O O O O Hf Hf O O Hf O O Hf O O Hf O Hf O O O O O Hf O Hf O O O O O O O Hf O O O Hf Hf Hf O O Hf O Hf Hf O O O Hf Hf Hf O O O O O O Hf Hf Hf O O Hf O O O O O O Hf O Sr Nb O Nb O O O Nb O O O O O O Sr O O Nb Nb O Nb O O O", "tags": "0001011101010110011000000001011011100000001011011100110001011111101111011222212112112211212122221211222212212112211212122211112221121112111112121111111111111111111111111", "positions_angstrom": [[1.98, 3.914, 8.102], [7.871, 2.614, 8.22], [5.545, 5.747, 6.724], [5.471, 8.237, 10.666], [4.013, 0.08, 6.144], [1.062, 0.138, 12.434], [3.786, 3.969, 10.882], [0.582, 5.132, 11.888], [9.98, 6.447, 5.343], [10.27, 3.837, 12.445], [4.756, 4.007, 8.492], [4.153, 8.519, 12.934], [0.583, 4.335, 8.832], [6.919, 10.193, 9.825], [4.004, 8.163, 11.323], [0.914, 9.46, 9.082], [7.845, 2.907, 6.605], [7.988, 6.906, 11.433], [2.157, 10.306, 9.702], [8.814, 4.104, 6.084], [8.344, 1.584, 5.77], [6.611, 7.559, 8.402], [1.002, 4.284, 5.689], [5.262, 9.753, 6.76], [1.362, 9.98, 6.568], [8.335, 0.04, 6.292], [10.143, 5.045, 6.183], [9.933, 2.632, 13.434], [5.351, 8.254, 6.137], [7.566, 0.628, 13.254], [0.473, 1.429, 13.235], [2.798, 0.661, 8.396], [10.444, 6.536, 12.346], [6.8, 1.14, 10.589], [2.575, 8.38, 15.106], [9.176, 7.733, 5.981], [5.084, 4.227, 6.922], [10.095, 8.07, 7.278], [2.203, 3.553, 6.514], [0.196, 9.522, 7.633], [6.27, 3.27, 6.354], [4.989, 9.603, 8.347], [3.36, 9.384, 14.072], [9.394, 0.018, 7.547], [8.293, 1.803, 10.535], [5.147, 3.802, 10.02], [2.123, 1.965, 6.209], [3.513, 5.176, 11.944], [6.396, 0.936, 12.168], [6.111, 5.024, 10.488], [6.756, 10.362, 6.632], [8.835, 9.25, 5.363], [4.498, 5.075, 13.17], [3.466, 6.652, 11.211], [10.26, 2.956, 9.005], [2.582, 0.539, 6.797], [6.294, 7.138, 6.854], [3.127, 9.236, 10.469], [7.734, 7.048, 6.173], [8.49, 1.959, 13.228], [8.533, 4.499, 10.117], [7.566, 5.29, 11.233], [7.626, 4.57, 12.618], [2.03, 5.011, 12.605], [1.524, 0.663, 10.933], [10.331, 5.324, 7.785], [2.442, 10.411, 13.275], [0.815, 5.035, 10.273], [8.734, 2.998, 9.535], [4.191, 10.105, 15.3], [3.7, 4.014, 6.106], [6.069, 8.864, 9.32], [4.155, 4.609, 18.71], [1.82, 7.303, 23.13], [5.318, 0.62, 24.657], [0.07, 0.934, 22.831], [5.317, 3.427, 24.595], [1.457, 2.823, 16.872], [8.821, 2.053, 23.125], [5.356, 1.002, 19.248], [4.193, 3.759, 15.899], [1.818, 0.621, 24.652], [3.64, 3.644, 20.509], [5.316, 4.836, 20.844], [5.322, 8.68, 24.604], [5.321, 7.304, 23.134], [2.051, 8.133, 17.589], [8.747, 10.073, 20.858], [3.571, 9.969, 24.229], [1.768, 7.579, 20.937], [0.072, 9.971, 24.227], [3.92, 9.923, 18.604], [3.57, 0.935, 22.837], [8.821, 5.868, 24.655], [5.316, 5.867, 24.657], [7.074, 8.712, 22.652], [1.676, 0.918, 19.171], [0.07, 6.187, 22.835], [8.787, 0.971, 19.416], [5.413, 7.563, 20.992], [1.819, 5.867, 24.65], [3.57, 6.188, 22.835], [1.816, 3.428, 24.59], [7.07, 6.188, 22.842], [7.142, 10.295, 18.77], [3.564, 3.457, 22.64], [0.068, 4.716, 24.22], [9.737, 4.454, 17.797], [0.07, 8.708, 22.649], [8.89, 2.308, 21.007], [0.116, 3.607, 20.57], [3.566, 4.717, 24.221], [5.319, 2.053, 23.128], [5.341, 10.082, 20.697], [7.134, 7.553, 19.085], [7.071, 9.97, 24.233], [5.16, 2.279, 20.917], [1.819, 2.052, 23.121], [7.089, 8.911, 20.555], [1.823, 8.678, 24.599], [8.819, 3.429, 24.594], [0.065, 3.458, 22.636], [1.851, 6.513, 18.819], [5.463, 6.28, 19.223], [0.034, 8.771, 20.525], [5.46, 6.87, 17.183], [7.068, 3.462, 22.642], [7.07, 0.938, 22.844], [8.822, 8.68, 24.607], [7.057, 2.232, 19.245], [10.456, 10.23, 19.062], [7.068, 4.718, 24.226], [7.09, 3.745, 20.53], [3.632, 8.818, 20.53], [8.83, 7.543, 20.96], [8.825, 0.621, 24.654], [8.697, 6.24, 19.007], [1.82, 2.305, 20.945], [3.647, 7.204, 19.307], [9.002, 4.807, 20.498], [10.491, 7.247, 19.044], [3.579, 8.711, 22.647], [0.028, 2.25, 18.991], [8.821, 7.307, 23.135], [8.612, 7.482, 14.338], [3.74, 6.197, 15.072], [3.141, 3.734, 17.306], [6.945, 0.937, 14.772], [7.021, 7.136, 16.067], [1.988, 10.064, 20.565], [1.862, 0.358, 17.167], [8.749, 1.405, 17.165], [9.113, 7.921, 12.697], [6.314, 6.04, 14.863], [0.134, 9.312, 12.433], [7.034, 4.986, 18.937], [7.041, 9.13, 16.207], [3.442, 2.202, 18.858], [9.88, 3.138, 15.034], [6.179, 3.68, 14.042], [1.732, 4.741, 20.002], [5.731, 2.271, 10.119], [7.08, 0.417, 16.574], [10.098, 2.953, 16.903], [8.433, 6.465, 17.002], [3.017, 9.504, 16.844], [5.562, 1.201, 17.175], [2.24, 5.385, 17.134], [8.12, 9.678, 12.974]]}, "structure_after_r2SCAN": {"cell_angstrom": [10.5, 10.5, 30.0], "elements": "O O O O O Si O Si O O O O Si O Si O Si O Si O O O O Si O Si Si Si O Si O O O Si O Si Si O Si Si O O Si O O Si O Si O O O O O O O Si Si O O O O Si O O O O O O Si O O Si O Hf O O O O Hf Hf O O Hf O O Hf O O Hf O Hf O O O O O Hf O Hf O O O O O O O Hf O O O Hf Hf Hf O O Hf O Hf Hf O O O Hf Hf Hf O O O O O O Hf Hf Hf O O Hf O O O O O O Hf O Sr Nb O Nb O O O Nb O O O O O O Sr O O Nb Nb O Nb O O O", "tags": "0001011101010110011000000001011011100000001011011100110001011111101111011222212112112211212122221211222212212112211212122211112221121112111112121111111111111111111111111", "positions_angstrom": [[1.98, 3.914, 8.102], [7.871, 2.614, 8.22], [5.545, 5.747, 6.724], [5.514, 8.184, 10.62], [4.013, 0.08, 6.144], [1.104, -0.106, 12.395], [3.829, 3.851, 10.917], [0.634, 4.931, 11.908], [9.98, 6.447, 5.343], [10.398, 3.573, 12.428], [4.756, 4.007, 8.492], [4.215, 8.347, 12.804], [0.583, 4.335, 8.832], [6.974, 10.153, 9.777], [4.031, 8.034, 11.207], [0.914, 9.46, 9.082], [7.845, 2.907, 6.605], [8.018, 6.831, 11.362], [2.196, 10.247, 9.676], [8.814, 4.104, 6.084], [8.344, 1.584, 5.77], [6.611, 7.559, 8.402], [1.002, 4.284, 5.689], [5.262, 9.753, 6.76], [1.362, 9.98, 6.568], [8.335, 0.04, 6.292], [10.143, 5.045, 6.183], [9.983, 2.386, 13.413], [5.351, 8.254, 6.137], [7.637, 0.418, 13.178], [0.421, 1.102, 13.232], [2.798, 0.661, 8.396], [10.403, 6.279, 12.4], [6.842, 1.083, 10.549], [2.685, 8.004, 14.979], [9.176, 7.733, 5.981], [5.084, 4.227, 6.922], [10.095, 8.07, 7.278], [2.203, 3.553, 6.514], [0.196, 9.522, 7.633], [6.27, 3.27, 6.354], [4.989, 9.603, 8.347], [3.404, 9.083, 13.98], [9.394, 0.018, 7.547], [8.318, 1.775, 10.525], [5.16, 3.736, 10.004], [2.123, 1.965, 6.209], [3.555, 5.112, 11.924], [6.448, 0.812, 12.131], [6.127, 4.934, 10.516], [6.756, 10.362, 6.632], [8.835, 9.25, 5.363], [4.583, 5.076, 13.121], [3.486, 6.525, 11.08], [10.26, 2.956, 9.005], [2.582, 0.539, 6.797], [6.294, 7.138, 6.854], [3.142, 9.111, 10.378], [7.734, 7.048, 6.173], [8.494, 1.804, 13.208], [8.553, 4.476, 10.074], [7.601, 5.208, 11.21], [7.737, 4.476, 12.578], [2.09, 4.905, 12.604], [1.604, 0.546, 10.966], [10.331, 5.324, 7.785], [2.43, 10.139, 13.298], [0.839, 4.966, 10.296], [8.745, 2.972, 9.519], [4.28, 9.754, 15.201], [3.7, 4.014, 6.106], [6.086, 8.853, 9.29], [4.506, 4.034, 18.517], [2.144, 6.667, 22.972], [5.641, -0.016, 24.5], [0.393, 0.298, 22.674], [5.64, 2.791, 24.438], [1.725, 2.304, 16.632], [9.144, 1.417, 22.967], [5.661, 0.42, 19.149], [4.457, 3.243, 15.704], [2.141, -0.016, 24.495], [3.964, 3.092, 20.341], [5.633, 4.232, 20.688], [5.645, 8.044, 24.446], [5.644, 6.668, 22.976], [2.446, 7.519, 17.435], [9.065, 9.453, 20.712], [3.894, 9.333, 24.071], [2.078, 6.92, 20.791], [0.395, 9.335, 24.07], [3.975, 9.505, 18.609], [3.893, 0.299, 22.68], [9.144, 5.232, 24.497], [5.639, 5.231, 24.5], [7.397, 8.076, 22.495], [2.044, 0.271, 19.128], [0.393, 5.551, 22.678], [9.123, 0.366, 19.268], [5.743, 6.949, 20.829], [2.142, 5.231, 24.493], [3.893, 5.551, 22.677], [2.14, 2.791, 24.432], [7.393, 5.552, 22.684], [7.439, 9.739, 18.666], [3.887, 2.821, 22.482], [0.391, 4.08, 24.062], [10.154, 3.919, 17.852], [0.393, 8.071, 22.492], [9.238, 1.681, 20.85], [0.425, 3.0, 20.386], [3.889, 4.081, 24.064], [5.642, 1.417, 22.971], [5.639, 9.45, 20.542], [7.495, 6.978, 18.927], [7.395, 9.334, 24.076], [5.443, 1.668, 20.777], [2.142, 1.416, 22.964], [7.404, 8.304, 20.399], [2.146, 8.042, 24.441], [9.142, 2.793, 24.436], [0.388, 2.822, 22.479], [2.153, 5.926, 18.707], [5.789, 5.731, 18.986], [0.344, 8.171, 20.389], [5.761, 6.469, 17.068], [7.391, 2.825, 22.485], [7.393, 0.302, 22.686], [9.145, 8.043, 24.449], [7.365, 1.66, 19.123], [10.793, 9.636, 18.963], [7.391, 4.082, 24.069], [7.405, 3.181, 20.382], [3.926, 8.214, 20.402], [9.148, 6.915, 20.824], [9.148, -0.015, 24.497], [9.038, 5.64, 18.87], [2.125, 1.672, 20.808], [3.956, 6.621, 19.176], [9.302, 4.203, 20.397], [10.811, 6.692, 18.885], [3.902, 8.075, 22.49], [0.378, 1.641, 18.832], [9.144, 6.67, 22.977], [8.607, 7.278, 14.281], [4.0, 5.861, 15.226], [3.448, 3.136, 17.137], [7.073, 0.529, 14.718], [7.411, 6.619, 15.876], [2.229, 9.405, 20.556], [2.001, -0.194, 17.055], [9.055, 0.88, 17.046], [9.172, 7.734, 12.613], [6.603, 5.385, 14.913], [0.217, 9.04, 12.305], [7.36, 4.414, 18.785], [7.22, 8.658, 16.136], [3.703, 1.678, 18.704], [10.018, 2.826, 15.022], [6.148, 3.322, 13.683], [2.077, 4.132, 19.882], [5.753, 2.208, 10.114], [7.332, -0.083, 16.48], [10.397, 2.443, 16.829], [8.766, 5.898, 16.852], [3.21, 9.035, 16.724], [5.765, 0.598, 17.107], [2.531, 4.79, 17.046], [8.222, 9.503, 12.804]]}, "run_times": ["melt and quench of 2 cells with the learned potential PET-MAD, 64 runs (169 atoms): 2,205 to 4,944 s each on 4 vCPUs (AMD EPYC, Intel Xeon).", "r²SCAN relaxation, 128 runs (169 atoms): 111 to 1,099 s each on 16 vCPUs (AMD EPYC, Intel Xeon).", "HSE06 single point, 4 runs (169 atoms): 455 to 618 s each on 16 vCPUs (AMD EPYC)."]}